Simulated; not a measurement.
{"formula": "YRuGe", "space_group": "I4/mmm", "property": "relaxed structure and formation energy", "method": {"name": "r²SCAN", "program": "dft", "known_error": "On alloys and other crystals with few anions or none in our tests, it missed measured formation enthalpies by 0.05 eV per atom and volumes by 1.5% on average. Its competing phases and elements may have used any of our builds. Put on one zero, their energies agreed within 0.13 meV per atom in nine of ten, but about one magnetic run in fifty ended in another state."}, "notes": ["A learned potential took the relaxation's first steps, and DFT finished it. No distortion of lower symmetry was looked for, except any that an order of spins or orbitals brings, so the crystal may be unstable against one.", "The hull is built from a list of measured and predicted phases of these elements, in the same method. Most of those were relaxed by a learned potential and then loosely by DFT, which in a few left the potential's cell as it was.", "In our tests the cohesive energies of 22 transition metals missed by 0.4 eV per atom on average, and a compound carries its elements' errors in proportion.", "The states at the Fermi level are averaged over about 0.1 eV.", "The formation energy is relative to hcp Y (ferromagnetic in r²SCAN, unlike the real metal; the moments lower that metal by about 40 meV per Y atom), hcp Ru and diamond Ge."], "caution": "Some of these results are doubtful; see the notes after them.", "structure": {"cell": {"a": 4.204, "c": 13.449}, "sites": [["Y", "4e", 0, 0, 0.147], ["Ru", "4c", 0, 0.5, 0], ["Ge", "4e", 0, 0, 0.388]], "relaxed_in": "r²SCAN", "before_relaxation": {"source": "a calculated one from the Open Quantum Materials Database", "space_group": "I4/mmm", "cell": {"a": 4.217, "c": 13.522}, "sites": [["Y", "4e", 0, 0, 0.1483], ["Ru", "4c", 0, 0.5, 0], ["Ge", "4e", 0, 0, 0.3878]]}}, "values": {"formation_energy_eV_per_atom": -0.809, "energy_above_hull_meV_per_atom": 0, "cohesive_energy_eV_per_atom": 5.57, "band_gap_eV": 0.0, "states_at_fermi_level_per_eV_per_atom": 0.38, "unenhanced_sommerfeld_coefficient_mJ_per_K2_per_mol_of_atoms": 0.88, "density_g_per_cm3": 7.34, "volume_Å3_per_atom": 19.81, "magnetic_order": "none", "dimensions_of_bonding": 3, "is_polar": false, "nearest_neighbours_Å": {"Ru–Ge": 2.59, "Y–Ru": 2.89}, "neighbours": {"Y": "4 Ru at 2.89 Å and 5 Ge (4 at 3.01 and 1 at 3.24 Å)", "Ru": "4 Ge at 2.59 Å, 4 Y at 2.89 Å and 4 Ru at 2.97 Å", "Ge": "4 Ru at 2.59 Å, 5 Y (4 at 3.01 and 1 at 3.24 Å) and 1 Ge at 3.01 Å"}, "shortest_distances_of_other_pairs_Å": {"Y–Y": 3.95}, "lowest_mixture_of_other_formulas": [{"formula": "Y3Ru2Ge3", "space_group": "Cmcm", "share_of_atoms": 0.889, "formation_energy_eV_per_atom": -0.848, "structure_is_by_analogy": true}, {"formula": "Ru", "share_of_atoms": 0.111}], "energy_above_that_mixture_meV_per_atom": -55}, "notes_on_the_results": {"notes": ["Another structure of this formula, one built by analogy with a form of TbRuGe, in space group Pnma, lies 48 meV per atom above the crystal.", "Not all of this formula's structures in our list were calculated, and another may lie nearer to the crystal in energy than the one that is 48 meV per atom higher.", "The relaxed crystal is itself among the listed phases, one from OQMD.", "No lower state came from starting with parallel spins."]}, "run_times": {"relaxation_and_ground_state": ["The learned potential PET-MAD, first guess at the structure, which DFT may not use (6 atoms): 24 s on 4 vCPUs (AMD EPYC).", "r²SCAN single point, 5 runs (6 atoms): from 8 s (288 k-points, light settings) to 13 s (288 k-points, spin-polarised, light settings) on 4 vCPUs (AMD EPYC), summing to 51 s.", "r²SCAN relaxation (6 atoms, 288 k-points, 6 steps): 17 s on 4 vCPUs (AMD EPYC).", "r²SCAN single point with band energies (6 atoms, 400 k-points, bands at 172 k-points): 17 s on 4 vCPUs (AMD EPYC).", "Together these used 7.3 vCPU-minutes."]}}